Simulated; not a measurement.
{"formula": "ScOF", "space_group": "Pmmn", "property": "band gap", "method": {"name": "HSE06, without phonons or spin–orbit coupling, but for the values that name the coupling", "program": "dft"}, "notes": ["Coordinates of k are in the reciprocal axes of the conventional cell."], "caution": "The crystal's structure or ground state is in some doubt; see the notes after the results.", "values": {"band_gap_eV": 6.5, "gap_type": "indirect", "valence_top_at": "zone-boundary point k = (0, 0, 0.5)", "conduction_bottom_at": "zone-boundary point k = (0, 0.5, 0)", "least_direct_gap_eV": 6.55, "least_direct_gap_at": "Γ", "band_gap_with_spin_orbit_eV": 6.5}, "structure": {"origin_choice": 2, "cell": {"a": 3.333, "b": 3.858, "c": 5.356}, "sites": [["Sc", "2a", 0.25, 0.25, 0.191], ["O", "2b", 0.25, 0.75, 0.0605], ["F", "2b", 0.25, 0.75, 0.5701]], "relaxed_in": "r²SCAN+rVV10", "starting_structure": "a calculated one from the Open Quantum Materials Database"}, "ground_state": {"method": "r²SCAN+rVV10", "program": "dft", "energy_above_hull_meV_per_atom": 63, "band_gap_eV": 5.1, "magnetic_order": "none"}, "notes_on_the_results": {"notes": ["Spin–orbit coupling doesn't change the gap in r²SCAN on this structure, and so is taken not to change HSE06's.", "The remaining notes are on the crystal's structure and ground state.", "The crystal lies 63 meV per atom above another structure of this formula, one from the Materials Project in space group P2_1/c."], "on_the_method": {"known_error": "In our tests on 19 crystals other than halides to which it gave over 6 eV, HSE06 missed the measured gap, mostly an edge of absorption, by 0.65 eV on average, and was usually too narrow."}}, "run_times": {"this_property": ["HSE06 single point with band energies (6 atoms, 90 k-points, bands at 5 k-points): 6 s on 16 vCPUs (AMD EPYC).", "r²SCAN single point, 2 runs (6 atoms): 4 s (120 k-points) and 6 s (560 k-points) on 4 vCPUs (AMD EPYC).", "r²SCAN single point with band energies, 2 runs (6 atoms, 120 k-points): 4 s (bands at 18 k-points) and 6 s (bands at 166 k-points) on 4 vCPUs (AMD EPYC).", "r²SCAN+SOC single point with band energies (6 atoms, 120 k-points, with a search for the band edges over many further k-points): 6 s on 16 vCPUs (AMD EPYC).", "Together these used 4.5 vCPU-minutes.", "Of these, the runs added for a study of the band edges with spin–orbit coupling (methods run: r²SCAN, r²SCAN+SOC) used 2.9 vCPU-minutes.", "A calculation may also rest on runs that weren't added for it."]}}